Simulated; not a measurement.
{"film": "amorphous Ga–Zn oxide (Ga:Zn = 1:1)", "defect": "one added H", "series": "Added H atoms in amorphous Ga–Zn oxide (Ga:Zn = 1:1), from site to site", "method": "Plane-wave PAW DFT in our DFT code, at the one k-point (¼, ¼, ¼) and at the film's own fixed lattice. r²SCAN found the structures, with the middle of a smooth cutoff at 330 eV in the searches and then at 540 eV. HSE06, DD-PBE0 and HISS are single points at those structures, at 510 eV. DD-PBE0 has 1/ε∞ = 0.306 of exact exchange, by the film's calculated ε∞, and HISS is a double range-separated hybrid. An even number of electrons was relaxed without spin, and then tested for a lower magnetic state in r²SCAN, but in the hybrids only at saddles with a narrow gap. \"HSE06, relaxed\" is no single point, but has each structure converged again in HSE06. At each charge DFT relaxed starting structures about the site, and for a full shell that stayed there a learned potential proposed more. The lowest form at the site was taken, which needn't be the lowest in the cell. Where hops were searched, it then settled, step by step, into any lower minimum that it reaches with its electrons kept, either over less than 0.2 eV or, if that minimum is no hop away, by a way no higher than its lowest hop. Values are for the settled form unless they say otherwise. H was searched throughout one sphere, of radius 3.5 Å about an O, so its forms lie at different places. At +1 it's a hydroxyl. At −1 it was searched as H⁻ on metal, and separately as a hydroxyl beside two electrons that metals trap within 4.2 Å of the H, and a level takes the lower of those in each method unless it says otherwise. That second search mostly began by drawing two metals together as the O between them made way. It had no learned potential, hops or settling, so how fast its form arises is unknown, and charge 0 wasn't started from it. A formation energy has the Fermi level at the conduction edge, counts O from ½O₂ and H from ½H₂ at rest, and has Kumagai and Oba's correction for a charge's images. A level (q/q′) is the Fermi level at which those charges tie. Levels are counted from the same method's conduction edge in the perfect cell, with its atoms at rest, so a negative one is in the gap and a positive one in the band. That edge is at Γ, from a 2×2×2 mesh. Electrons that spread over more than a quarter of the atoms are the band's, and give no value. Atoms' shares and charges, lengths and harmonic wavenumbers are r²SCAN's. A free energy adds the ideal gas and three modes for each atom that comes or goes, and no other change in the film's vibrations or edges. To see whether the glass itself had relaxed, each full shell's form was undone, with any missing O put back in the best of up to 25 holes. A form one hop away wasn't, and may include such a gain. It's the end of one of the lowest few hops, and others may end lower. In, Ga and Zn count as bonded to O within 2.65, 2.35 and 2.5 Å, and to H within 2.45, 2.2 and 2.25. A bond to O is broken or made if it passes that by 0.15 Å on both sides. Coordinates are in Å from the O, the vacant site, the H or the middle of two H.", "film's_making": "The film is modelled by 8 cubic, periodic and stoichiometric cells of 162 atoms, with no surface and no hydrogen of their own. A learned potential cooled each from a melt, at 10 K/ps from 1,900 to 700 K, at no pressure. r²SCAN relaxed the cells to zero pressure, though a cube keeps a shear stress of about 1 GPa, and aged them: it put a vacancy (neutral, and +2) or a proton at each O, or a hydride beside each metal atom, relaxed, undid that and relaxed again, and kept any form that was over 0.04 eV lower with no O–O or metal–metal bond. A wider search can still find lower ones. A sputtered or ALD film isn't made so, and its structure may differ.", "known_errors": "At 34 sites r²SCAN's search was repeated with twice the effort and another seed. Of their 60 forms, 49 kept their energy within 0.05 eV. Seven came out lower, by up to 0.4 eV (about 30% of r²SCAN's gap), and four higher, by up to 0.75. Forms in five compositions were relaxed again in cells eight times as large, in r²SCAN at the lower cutoff and with no new search. Some bare vacancies then gave their electrons to the band, and fell by 0.4 to 1.5 eV (30% of r²SCAN's gap or more), so the small cell can hold forms that a film wouldn't. They were all three neutral ones whose filled level lay within 0.3 eV of the conduction edge, three of 13 from there to 0.7, and seven of nine at +1 within 0.6, but none of 13 deeper forms. With electrons kept at the defect, 39 levels moved by 0.05 eV (root mean square; 4% of that gap), and 81 formation energies by 0.06, but 20 others, in which more than five atoms move over 0.5 Å, by 0.18 (15%). At the same structures, 16 r²SCAN levels differed in VASP by 0.04 eV, and 40 formation energies by 0.07 (root mean squares; 3 and 5% of the gap). From each method's conduction edge, 29 levels lay on average 0.57 eV higher in r²SCAN than in the RPA with G₀W₀'s edge, and 0.40 higher in HSE06 (19 and 14% of G₀W₀'s gap). DD-PBE0's and HISS's differed from the RPA's by 2 and 5% of it (root mean squares), though their gaps are 17% wider. Those tests were made before the hydroxyl was searched at −1. With about twice the starts its energy stayed within 0.05 eV at 17 of 24 sites, fell at six, by up to 0.3 eV (about 25% of r²SCAN's gap), and rose at one, by 0.4. A site then also starts from the whole cell's other minima, which lowered about one in eight, by a median of 0.3 eV and up to 1.2. Others may be missed by as much. In cells eight times as large, 20 forms with two electrons trapped beside one H were relaxed again too. Five of the nine whose filled level lay over r²SCAN's conduction edge or within 0.3 eV of it gave them to the band, but none of 11 deeper ones. With their electrons kept, their levels moved by 0.05 eV (root mean square; 3% of r²SCAN's gap). With the hydroxyl, 13 r²SCAN levels differed in VASP by 0.02 eV (2% of the gap), and 11 lay on average 0.57 eV over the RPA's, HSE06's 0.36 over, DD-PBE0's 0.04 under and HISS's 0.06 over (19, 12, 1 and 2% of G₀W₀'s gap). The correction for images puts its whole charge at the H, which by a model of two point charges lowers its level by about 0.02 eV.", "lab_check": "We found no measured thermodynamic level or formation energy of this defect in an amorphous film, so those and their trends with composition are unchecked. r²SCAN and HSE06 make H a shallow donor in crystalline ZnO, In₂O₃ and β-Ga₂O₃, as H or muonium is observed to be, while DD-PBE0 and HISS put its (+1/−1) level 0.3 eV under β-Ga₂O₃'s conduction edge. In dense amorphous InGaZnO₄ each method makes the lowest H⁺ stabler than the lowest H⁻ up to the conduction edge, in all eight cells, and in HSE06 no neutral atom was stable at any of 58 sites, as measured carriers and muons imply. A hydroxyl beside two trapped electrons, which was searched after that check, is stabler than the cell's lowest H⁺ at the edge in one of them in DD-PBE0 and HISS, and in none in r²SCAN or HSE06. With no bar set, H⁻'s filled level there (at the 50 or so sites where it stood out from the valence band) was on average 27% shallower in HSE06 than a measured state that grows with H but may be OH's, and 3 to 6% deeper in HISS and DD-PBE0. Five of hydrogen's harmonic wavenumbers in crystalline ZnO and In₂O₃ were 5.3% from measured ones in r²SCAN (root mean square, with the stretches' anharmonicity taken out), which just misses our bar of 5%. HSE06's gap of amorphous InGaZnO₄ is 21% under measured ones, and DD-PBE0's and HISS's are 8 to 9% over.", "cell": {"atoms": "Ga36 Zn36 O90", "side_Å": 12.7, "film's_density_g/cm³": 5.17}, "site": "cell 5, site 101, an O that was chosen at random, apart from its cell's others", "cell's_gap_eV": {"r²SCAN": 1.92, "HSE06": 3.17, "DD-PBE0": 4.44, "HISS": 4.1, "HSE06, relaxed": 3.19}, "calculated_static_permittivity_in_the_correction": 10.8, "charges": [{"charge": "+1", "starting_structures": "53, of which 10 went to another place or bonding", "hydrogen_is": "a hydroxyl", "hydrogen": [{"nearest_O_Å": 0.966, "next_O_Å": 2.5, "between_those_O_Å": 3.19, "nearest_O's_metals": "Ga at 1.87 Å (4 O), Zn at 2.00 Å (4 O)", "Bader_charge_e": 0.6}], "from_the_chosen_site_Å": 3.48, "film's_change": {"furthest_move": "Zn by 1.67 Å", "move_over_0.5_Å": "2 Zn, 1 Ga and 2 O", "bonds_broken": "2 Ga–O and 2 Zn–O", "bonds_made": "1 Ga–O and 4 Zn–O"}, "atoms_within_3.5_Å_xyz": "H 0.00 0.00 0.00; O -0.64 -0.66 -0.29; Ga -0.59 -2.13 0.86; O 1.69 -0.16 1.83; Zn -0.58 -1.16 -2.23; O 2.68 0.96 -0.82; Ga 3.12 -0.02 0.67; O -0.32 -1.99 2.69; Zn 1.41 1.57 2.62; O 1.20 -1.30 -2.90; O 0.66 -3.36 0.43", "H's_wavenumbers_cm⁻¹": [3750, 925, 531], "formation_energy_eV": {"r²SCAN": -0.57, "HSE06": -0.32, "DD-PBE0": 0.17, "HISS": 0.01, "HSE06, relaxed": -0.31}, "of_which_the_images'_correction_in_r²SCAN_eV": 0.12, "to_add_for_a_free_energy_eV": {"for its H, against 0.05 bar of H₂": {"100 °C": 0.44}}}, {"charge": "0", "searched_without": "any start from the hydroxyl beside trapped electrons, which with one electron may be a form too, and the lowest", "starting_structures": "2, of which 1 trapped their charge elsewhere in the film and 1 gave electrons to the conduction band", "no_form": "r²SCAN found none here, and the hybrids weren't tried."}, {"charge": "−1", "searched_as": "H⁻ on metal", "starting_structures": "45, of which 6 went to another place or bonding", "hydrogen_is": "H on metal", "hydrogen": [{"nearest_O_Å": 2.592, "its_metals": "Zn at 1.64 Å (3 O), Zn at 1.64 Å (3 O)", "Bader_charge_e": -0.44}], "from_the_chosen_site_Å": 2.95, "film's_change": {"furthest_move": "Zn by 1.39 Å", "move_over_0.5_Å": "2 Zn and 2 O", "bonds_broken": "3 Zn–O", "bonds_made": "4 Zn–O"}, "atoms_within_3.5_Å_xyz": "H 0.00 0.00 0.00; Zn 1.44 -0.09 0.77; Zn -1.00 -0.76 -1.06; O -0.05 2.59 -0.11; O 0.52 0.71 2.53; Ga -1.68 2.00 -0.64; O -2.17 -1.69 0.53; O -1.74 0.81 -2.04; O -0.20 -2.32 -1.72; O 2.70 1.20 0.01; Ga 0.17 2.44 1.72; O -2.63 1.28 0.77; O 2.57 -1.67 0.77; Ga -3.09 -0.35 1.39; O 0.20 -3.16 1.34", "H's_wavenumbers_cm⁻¹": [1854, 841, 492], "highest_filled_Kohn–Sham_level_with_over_8%_on_H,_where_near_or_over_the_valence_edge_eV": {"DD-PBE0": -4.16, "HISS": -3.81, "HSE06, relaxed": -2.93}, "formation_energy_eV": {"r²SCAN": 0.24, "HSE06": 0.01, "DD-PBE0": -0.54, "HISS": -0.42, "HSE06, relaxed": -0.02}, "of_which_the_images'_correction_in_r²SCAN_eV": 0.09, "to_add_for_a_free_energy_eV": {"for its H, against 0.05 bar of H₂": {"100 °C": 0.31}}}, {"charge": "−1", "searched_as": "a hydroxyl beside two trapped electrons", "starting_structures": "86, of which 11 gave electrons to the conduction band, 1 trapped their charge elsewhere in the film and 6 went to another place or bonding", "hydrogen_is": "a hydroxyl", "hydrogen": [{"nearest_O_Å": 1.015, "next_O_Å": 1.55, "between_those_O_Å": 2.55, "nearest_O's_metals": "Zn at 2.01 Å (3 O), Ga at 2.03 Å (4 O), Zn at 2.07 Å (4 O)", "Bader_charge_e": 0.63}], "trapped_electrons": {"of_the_highest_filled_level": "Ga with 3 O has 18% (and gains 0.60 e), Ga with 4 O has 17% (and gains 0.54 e)", "closest_of_those_metals": "Ga–Ga at 2.47 Å, against 3.10 in the perfect film"}, "from_the_chosen_site_Å": 3.3, "film's_change": {"furthest_move": "O by 1.71 Å", "move_over_0.5_Å": "3 O and 1 Zn", "bonds_broken": "1 Ga–O and 2 Zn–O", "bonds_made": "3 Zn–O"}, "atoms_within_3.5_Å_xyz": "H 0.00 0.00 0.00; O 0.85 0.42 -0.36; O -1.04 -0.77 0.86; Zn 1.33 1.51 1.26; Zn 2.32 -0.94 0.17; Ga 0.68 1.43 -2.11; Zn -0.35 -2.64 0.55; O -0.81 2.38 -1.28; O -0.64 0.18 -2.81; Ga -2.83 -0.42 0.54; Zn -0.82 -0.63 2.80; Ga -0.45 -1.60 -2.55; O 2.42 0.14 1.86; O 1.52 -2.68 0.08; O -1.28 -2.59 -1.27; O -2.98 0.01 -1.29; Ga -2.29 1.54 -2.03; O 0.64 3.22 1.11", "H's_wavenumbers_cm⁻¹": [2744, 1163, 1117], "trapped_electrons'_Kohn–Sham_level_eV": {"r²SCAN": -1.07, "HSE06": -1.87, "DD-PBE0": -3.0, "HISS": -2.52, "HSE06, relaxed": -1.89}, "formation_energy_eV": {"r²SCAN": 0.16, "HSE06": -0.15, "DD-PBE0": -0.68, "HISS": -0.48, "HSE06, relaxed": -0.17}, "of_which_the_images'_correction_in_r²SCAN_eV": 0.1, "relaxed_at_+1,_in_r²SCAN_at_the_lower_cutoff": {"over_the_form_given_at_+1_eV": 0.48, "film's_furthest_atom_from_its_first_place_Å": 1.48}}], "level_(+1/−1)_from_the_conduction_edge_eV": {"r²SCAN": 0.36, "HSE06": 0.08, "DD-PBE0": -0.42, "HISS": -0.24, "HSE06, relaxed": 0.07}, "that_level_with_each_form_at_−1_eV": {"searched as H⁻ on metal": {"r²SCAN": 0.41, "HSE06": 0.16, "DD-PBE0": -0.36, "HISS": -0.21, "HSE06, relaxed": 0.15}, "searched as a hydroxyl beside two trapped electrons": {"r²SCAN": 0.36, "HSE06": 0.08, "DD-PBE0": -0.42, "HISS": -0.24, "HSE06, relaxed": 0.07}}, "stable_charge_at_the_conduction_edge,_before_any_hop": {"r²SCAN": "+1", "HSE06": "+1", "DD-PBE0": "−1", "HISS": "−1", "HSE06, relaxed": "+1"}, "those_methods_agree_on_it": false, "notes": ["At charge +1, the film doesn't go back once the defect is undone, but in r²SCAN stays 0.48 eV over where it began.", "In the first form at −1, the film doesn't go back once the defect is undone, but in r²SCAN stays 0.15 eV over where it began."], "note_on_the_runs": "A run of rough relaxations has up to four, with the time of all and the steps of the longest.", "run_times": ["rough r²SCAN relaxations of a search, in our DFT code, 57 runs (162 to 163 atoms): 54 to 3,002 s each on 4 vCPUs (AMD EPYC, Intel Xeon).", "relaxations with a learned potential, and not DFT, 2 runs (163 atoms): 4 to 5 s each on one shared H100.", "r²SCAN relaxation and single point, in our DFT code, 7 runs (162 to 163 atoms): 148 to 603 s each on 8 vCPUs (AMD EPYC, Intel Xeon).", "single points in HSE06, DD-PBE0, HISS, with the search for lower states, in our DFT code, 4 runs (162 to 163 atoms): 40 to 46 s each on one H100.", "HSE06 relaxation and single point, in our DFT code, 4 runs (162 to 163 atoms): 20 to 23 s each on one H100.", "r²SCAN force constants by finite differences, in our DFT code, 3 runs (163 atoms): 332 to 1,053 s each on 8 vCPUs (AMD EPYC, Intel Xeon).", "the molecule H₂ in each method, in our DFT code (2 atoms): 50 s on one H200.", "single points in r²SCAN, HSE06, DD-PBE0, HISS, with the search for lower states, in our DFT code (162 atoms): 117 s on one H100.", "single points in HSE06, with the search for lower states, in our DFT code (162 atoms): 39 s on one H100."]}